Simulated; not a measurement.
{"formula": "Rh5Ga2Sb", "space_group": "Pbam", "property": "electric field gradients and quadrupole couplings", "method": {"name": "r²SCAN", "program": "dft", "known_error": "In our tests on 74 crystals, none a known magnet or with a U, 83 quadrupole couplings lay typically 10% from the measured ones, but small ones can be far off, and in four salts with nearly degenerate d orbitals Fe's Mössbauer splittings were mostly 1.6 to 3 times too large."}, "notes": ["The gradients are for atoms at rest. Vzz is the tensor's principal value of largest size. A coupling is the size of eQVzz/h, for the isotope's tabulated quadrupole moment Q (Stone, IAEA, INDC(NDS)-0833, 2021). A site's number counts its element's sites in the structure's order.", "Spin–orbit coupling is left out, which can move the gradients at and beside Sb. In our tests it moved some heavy elements' by next to nothing, and Bi's in Bi₂Se₃ by over half.", "The gradients are those of the magnetic state, whose order, uneven filling of the orbitals or slight distortion can give a site a gradient or an asymmetry that the structure's symmetry forbids. Where it makes a site's atoms differ, the largest is given. An NQR line leaves out the hyperfine field of that order, which would split it."], "caution": "Some of these results are doubtful; see the notes after them.", "values": {"sites": {"Rh1": {"Vzz_1e21_V_per_m2": 2.93, "asymmetry": 0.41}, "Rh2": {"Vzz_1e21_V_per_m2": 2.69, "asymmetry": 0.11}, "Rh3": {"Vzz_1e21_V_per_m2": 3.24, "asymmetry": 0.13}, "Ga": {"Vzz_1e21_V_per_m2": 6.43, "asymmetry": 0.14, "isotope": "69Ga", "quadrupole_coupling_size_MHz": 26.6, "highest_NQR_line_MHz": 13.3}, "Sb": {"Vzz_1e21_V_per_m2": 11.1, "asymmetry": 0.01, "Vzz_axis": "towards a neighbouring Rh", "isotope": "121Sb", "quadrupole_coupling_size_MHz": 146, "highest_NQR_line_MHz": 43.9}}}, "structure": {"cell": {"a": 5.446, "b": 10.399, "c": 4.157}, "sites": [["Rh", "2a", 0, 0, 0], ["Rh", "4g", 0.1482, 0.2695, 0], ["Rh", "4h", 0.1721, 0.6113, 0.5], ["Ga", "4h", 0.121, 0.8534, 0.5], ["Sb", "2c", 0, 0.5, 0]], "relaxed_in": "r²SCAN", "starting_structure": "a calculated one from the Alexandria database"}, "ground_state": {"method": "r²SCAN", "program": "dft", "energy_above_hull_meV_per_atom": 21, "magnetic_order": "ferromagnetic", "kind_of_order_is_decided_in_this_method": false}, "notes_on_the_results": {"notes": ["Among the atoms of Sb, Vzz lies along 2 different directions.", "By Löwdin's projections, Sb's p orbital along the axis of Vzz holds 1.01 electrons, and the two across it 1.06 each on average. These counts move charge from anions to cations, so they compare only between sites with like neighbours, and to about 0.03 electron. In our tests an imbalance of under 0.2 electron followed the gradient poorly.", "At Rh1, Rh2, Rh3 and Ga, a coarser mesh of k-points may change the gradient by up to a quarter, or by 0.04 × 10²¹ V/m² where it is small.", "The remaining notes are on the crystal's structure and ground state.", "DFT often gives a metal weak moments that the real one lacks, so this one's may not be real."]}, "run_times": {"this_property": ["r²SCAN single point with electric field gradients, 2 runs (16 atoms, spin-polarised): 1.8 min (378 k-points) and 1.8 min (780 k-points) on 16 vCPUs.", "r²SCAN single point (16 atoms, 378 k-points, spin-polarised): 65 s on 16 vCPUs (AMD EPYC).", "Together these used 75 vCPU-minutes."]}}